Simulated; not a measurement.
{"step": "Ir(MeCp)(cod)* → Ir(cyclo[CCH2CH2CHCHCH2CH2CH])(MeCp)* + H*", "covered_by": "CO*, 9 in the cell, or 5.6 a nm²", "abbreviations": {"MeCp": "methylcyclopentadienyl, C6H7", "cod": "1,5-cyclooctadiene, C8H12"}, "face": "Ir(111)", "about": "Part of a network of reactions for the thermal atomic layer deposition of Ir on itself. The slab was cut from the crystal at rev-vdW-DF2's lattice (a = 3.859 Å), and is 11.1 Å thick, with its lowest 67% of atoms held. In rev-vdW-DF2's tests of this slab with Cl, CO and an adatom, a finer k-mesh than the energies' moved an energy of adsorption by up to 0.02 eV (1.0%), a wider cell (where the site was the same) by 0.05 eV (2.3%), and more held layers by 0.06 eV (2.9%), where the percentages are of those energies' mean size.", "method": "Plane-wave PAW DFT in our DFT code. rev-vdW-DF2 made the structures and vibrations, from starts that learned potentials proposed, and r²SCAN+rVV10, optB88-vdW and RPBE are single points on those structures. optB88-vdW is close kin to rev-vdW-DF2, so their agreement shows little. RPBE has no dispersion, so it binds large fragments too weakly, to the slab and to each other. A star marks what is adsorbed. Energies are electronic, with no zero-point energy unless they say so. PET-MAD ran with D3 dispersion. The slab is Ir150, with its lowest 100 atoms held, in a cell of 1.61 nm² by 30 Å, with a dipole correction. Its k-mesh is 2×2 shifted for structures and 3×3 shifted for energies, which are extrapolated from a Gaussian smearing of 0.2 eV. Each energy had a search for lower electronic states. rev-vdW-DF2's also tested for a magnet, and the other methods have spin only where it found one. In a bond or a structure the slab's atoms are marked (s) and the layer's (l), and z is from the slab's highest atom under the layer alone. Atoms count as bonded within 1.22 times the sum of their covalent radii plus 0.1 Å, and hollows of different stacking aren't told apart. Wavenumbers are with the slab held still, so by the reduced mass the stretch of a bond to one of its atoms is too low, by up to about half where that atom is much the lighter. The layer is held still too, so the stretch of a heavy atom's bond to one of its light atoms can be several times too low. The layer's copies are spectators, and whatever the equation names is added to them. Every structure has that same count, which stay whole on the slab but are arranged anew, and its energy is taken against the layer alone, as its own search arranged it, which needn't be the lowest way. What is added can squeeze the spectators into the rest of a small cell, which can cost more than on a wide face at this coverage. Only a metal atom that is added, bare or in a complex, may bond to spectators, and not if one of its ligands is their like. Any other bond to one counts as another species, and so as another step. Whether such a layer would form, or last at a process's temperature, isn't tested here. Each reactant and product is at its lowest found, in a cell of its own with the whole layer. But Ir(MeCp)(cod)* was sought by landing the free molecule, so a lower form may lie behind a barrier. A path may pass through such a form, and the values still count from the given one.", "the_layer_alone_in_rev-vdW-DF2": {"copies_by_their_bonds": {"C to 1 Ir": 9}}, "search": "The learned potential PET-MAD began 18 scans and 40 guesses with the bonds half made, tried tops in 64 further arrangements of the spectators, and refined the lowest. DFT tried 3 of its lowest paths, and a lower one may exist. Moves between sites, of the spectators too, are taken to be faster than the step.", "known_errors": ["Against 15 barriers of small molecules on Ru, Rh, Ir and NiAl, derived from measurements (three are those of functionals that match molecular beams, one of them RPBE), the mean absolute error was 0.41 eV (46% of the mean size) in rev-vdW-DF2, 0.50 (55%) in r²SCAN+rVV10, 0.35 (39%) in optB88-vdW and 0.16 (18%) in RPBE. On average rev-vdW-DF2 put the 7 from the gas 0.56 eV (77%) too low, the 5 splittings on the surface 0.29 eV (31%) too low and the 3 recombinations 0.28 eV (22%) too high. In rev-vdW-DF2, 29 differences between them of over 0.2 eV (0.87 on average) were 58% off, and 86% had the right sign. So rev-vdW-DF2 missed our pass mark (0.2 eV and 25%, with differences under 50% off and 85% right in sign). RPBE met it. Trends between faces are barely tested. No measured case had a halogen, a precursor or a large ligand, or was on Mo or a silicide.", "In all 26 whole reactions that were checked against tabulated enthalpies (of metal halides, carbonyls and RuO₄), all four methods put the way from the gaseous precursor to the film too far uphill, by a mean 1.6 to 1.9 eV a molecule (47% to 57% of the mean size). Their spread doesn't show this error, and how it's shared among the steps is unknown.", "That check is of clean faces. Among spectators only two values were checked, water's binding among O on Ru and CO's barrier to burning among O on Rh (with 0.44 of a layer, against the measured 0.5), and the mean absolute error was 0.18 eV (20% of the mean size) in rev-vdW-DF2, 0.33 (37%) in r²SCAN+rVV10, 0.18 (21%) in optB88-vdW and 0.27 (30%) in RPBE. These are too few for a pass.", "A lower arrangement may exist. A fragment that is no step's reactant has seldom had such a start.", "Of 161 random states and tops on covered faces, a search twice as long from another seed found one lower by over 0.1 eV for 29 (18%), by 1.12 eV at most, and only a higher one for 25. It found one for 1 of the 2 that had none.", "In 14 random cases with no spin in the narrower cells, VASP's r²SCAN+rVV10 gave the saddles' heights over their two ends within 0.008 eV of this program's on average (1.0% of their mean size), and 0.04 eV at worst."], "outcome": "The top is a saddle that was converged on DFT's forces, with a negative curvature along its mode. DFT relaxations from its two sides gave the structures before and after it. Those could stop at 0.05 eV/Å, so either may be a shelf and no true minimum.", "top_above_the_reactants_eV": {"covered": {"rev-vdW-DF2": 0.65, "r²SCAN+rVV10": 0.52, "optB88-vdW": 0.76, "RPBE": 1.5, "range": "0.98 eV, 114% of their mean size (0.24 eV without RPBE)"}, "clean": {"r²SCAN+rVV10": 0.13, "optB88-vdW": 0.55, "RPBE": 1.57}}, "top_above_the_free_molecule_eV": {"covered": {"rev-vdW-DF2": -0.46, "r²SCAN+rVV10": -0.91, "optB88-vdW": -0.59, "RPBE": 2.42, "range": "3.33 eV, 304% of their mean size (0.45 eV without RPBE)", "signs": "differ, but only by RPBE's"}, "clean": {"r²SCAN+rVV10": -1.52, "optB88-vdW": -0.82, "RPBE": 2.01}}, "rise_of_the_top_from_the_clean_face_eV": {"r²SCAN+rVV10": 0.6, "optB88-vdW": 0.24, "RPBE": 0.41, "signs": "agree"}, "rates": {"about": "By transition-state theory, at kT/h over the highest in free energy of the top and the two sides, with no tunnelling, diffusion or count of equivalent paths. Where two fragments meet, a constant is per site, and is to be multiplied by both coverages. The adsorbate's atoms vibrate harmonically on a rigid slab, with imaginary modes and those under 50 cm⁻¹ raised to that, which understates the entropy of what is loosely bound. They leave out the layer's own vibrations and the entropy of its arrangements. The products apart have no energy here, so no rise to them is counted.", "°C": [200, 300, 400], "forward": {"rev-vdW-DF2_zero_point_change_to_the_top_eV": -0.23, "rev-vdW-DF2_prefactor_over_the_top_at_300_°C_per_s": "8.5e+12", "log10_rate_constant_per_s": {"rev-vdW-DF2": [8.4, 9.2, 9.9], "r²SCAN+rVV10": [9.8, 10.4, 10.8], "optB88-vdW": [7.2, 8.3, 9.0], "RPBE": [-0.7, 1.7, 3.5], "range": [10.5, 8.7, 7.3], "range_without_RPBE": [2.6, 2.1, 1.8]}}, "from_the_gas": {"about": "Of an ideal gas that is trapped at every collision, and then either leaves or takes this step, on 15 sites a nm². It assumes a free way to where the path begins, which may be a ready hole in the layer, so the real chance may be orders of magnitude lower.", "collisions_per_site_and_s_at_10_Pa": [4100.0, 3800.0, 3500.0], "log10_chance_per_collision_if_the_way_in_is_free": {"rev-vdW-DF2": [-0.1, -0.4, -0.9], "r²SCAN+rVV10": [0.0, 0.0, 0.0], "optB88-vdW": [0.0, 0.0, -0.3], "RPBE": [-29.8, -25.5, -22.4], "range": [29.8, 25.5, 22.4], "range_without_RPBE": [0.1, 0.4, 0.9]}}}, "in_rev-vdW-DF2": {"apart": {"Ir(MeCp)(cod)*": "C to 1 Ir", "H*": "H to 1 Ir"}, "along_the_path": {"before": {"eV_against_the_top_on_the_structures_mesh": -0.54, "parting_C25–H26_Å": 1.14, "bonded": "no bond to the slab"}, "top": {"eV_against_the_top_on_the_structures_mesh": 0.0, "parting_C25–H26_Å": 1.7, "bonded": "C to 1 Ir; H to 1 Ir"}, "after": {"eV_against_the_top_on_the_structures_mesh": -0.24, "parting_C25–H26_Å": 2.5, "bonded": "C to 1 Ir; H to 3 Ir"}}, "at_the_top": {"bonds_to_the_slab_Å": {"C25–Ir(s)": [2.19], "H26–Ir(s)": [1.67]}, "own_bonds_Å": {"Ir1–C6": 2.25, "C2–C6": 1.49, "Ir1–C7": 2.29, "C6–C7": 1.43, "Ir1–C9": 2.3, "C7–C9": 1.44, "Ir1–C11": 2.28, "C9–C11": 1.42, "Ir1–C13": 2.19, "C6–C13": 1.45, "C11–C13": 1.44, "Ir1–C15": 2.13, "Ir1–C17": 2.14, "C15–C17": 1.44, "C17–C19": 1.51, "C19–C22": 1.54, "Ir1–C25": 2.19, "C22–C25": 1.51, "Ir1–C27": 2.11, "C25–C27": 1.44, "C27–C29": 1.53, "C15–C32": 1.52, "C29–C32": 1.53}, "bader_charge_e": 0.37, "bader_charges_e": {"Ir1": 0.56, "C2": 0.05, "C6": -0.05, "C7": -0.1, "C9": -0.1, "C11": -0.08, "C13": -0.11, "C15": -0.07, "C17": -0.09, "C19": 0.05, "C22": 0.05, "C25": -0.23, "C27": -0.11, "C29": 0.05, "C32": 0.06}, "work_function_eV": {"the_layer_alone": 6.1, "with_it": 4.86}, "wavenumbers_cm-1": "838i 29 41 51 71 73 97 111 141 155 178 187 205 238 259 286 295 297 325 350 351 384 405 428 453 486 529 559 580 603 613 667 691 779 788 797 812 814 830 846 862 868 877 890 899 906 958 963 979 987 994 1006 1015 1027 1040 1050 1075 1132 1141 1159 1185 1198 1210 1214 1216 1271 1277 1293 1307 1315 1316 1345 1360 1366 1370 1375 1412 1425 1431 1434 1440 1456 1460 1697 2486 2581 2910 2931 2944 2945 2967 2982 2987 3002 3005 3017 3030 3041 3063 3098 3120 3152", "to_the_nearest_spectators_Å": ["H20–O(l) 2.42", "H23–O(l) 2.66", "H4–O(l) 2.72"], "structure_Å": "Ir1 0.00 0.00 3.76; C2 -0.18 -3.02 5.20; H3 -0.89 -3.80 5.51; H4 0.52 -3.48 4.48; H5 0.38 -2.70 6.08; C6 -0.92 -1.88 4.59; C7 -1.37 -1.76 3.23; H8 -1.17 -2.47 2.43; C9 -2.14 -0.55 3.11; H10 -2.61 -0.19 2.19; C11 -2.19 0.09 4.37; H12 -2.71 1.02 4.60; C13 -1.41 -0.70 5.28; H14 -1.25 -0.49 6.33; C15 1.53 0.26 5.22; H16 1.23 -0.22 6.16; C17 0.92 1.53 4.94; H18 0.19 1.90 5.67; C19 1.61 2.61 4.13; H20 2.70 2.52 4.22; H21 1.35 3.60 4.53; C22 1.18 2.54 2.66; H23 0.22 3.08 2.54; H24 1.90 3.10 2.00; C25 0.96 1.13 2.15; H26 -0.48 1.07 1.24; C27 1.72 -0.03 2.54; H28 1.63 -0.93 1.86; C29 3.08 0.06 3.23; H30 3.76 -0.70 2.81; H31 3.56 1.03 3.01; C32 2.91 -0.16 4.74; H33 3.02 -1.23 4.96; H34 3.69 0.36 5.31; Ir(s) 0.61 1.22 -0.02; O(l) 4.48 3.58 2.96; O(l) 0.62 5.67 2.97; O(l) 2.76 -3.49 2.95"}}, "notes": ["The clean face's top is no saddle.", "In RPBE the reactant lies above the free molecule at this structure, so barriers and rates from that state mean little there."], "doubts": ["The barrier to getting through the layer from the gas has no estimate here, and may be what limits this step."], "run_times": ["a search for a fragment's layers with the learned potential PET-MAD (212 atoms): 5,103 s on 16 vCPUs (AMD EPYC).", "anneals by molecular dynamics, and relaxations with a learned potential, and not DFT (168 atoms): 141 s on one shared H100.", "relaxations with a learned potential, and not DFT (168 atoms): 1 s on one shared H100.", "rev-vdW-DF2 relaxation of a slab in our DFT code, 4 runs (168 atoms): 200 to 463 s each on 16 vCPUs (AMD EPYC, Intel Xeon).", "a run of our DFT code that needed more memory, 2 runs (168 atoms): 475 to 694 s each on 16 vCPUs (Intel Xeon).", "rev-vdW-DF2 single point on a slab in our DFT code, with a search for lower electronic states, 3 runs (168 to 202 atoms): 722 to 1,067 s each on 32 vCPUs (AMD EPYC, Intel Xeon).", "a search for a fragment's poses with the learned potential PET-MAD (184 atoms): 1,918 s on 16 vCPUs (AMD EPYC).", "a search for a step's saddles with the learned potential PET-MAD, 2 runs (184 to 202 atoms): 1,335 to 1,878 s each on 16 vCPUs (AMD EPYC).", "a search for a fragment's poses among spectators with the learned potential PET-MAD (202 atoms): 1,221 s on 16 vCPUs (Intel Xeon).", "rev-vdW-DF2 search for a saddle and its ends in our DFT code, with the learned potential PET-MAD choosing the steps (202 atoms): 6,427 s on 16 vCPUs (Intel Xeon).", "r²SCAN+rVV10 single point on a slab in our DFT code, with a search for lower electronic states (168 atoms): 980 s on 16 vCPUs (Intel Xeon).", "optB88-vdW single point on a slab in our DFT code, with a search for lower electronic states (168 atoms): 270 s on 16 vCPUs (AMD EPYC).", "RPBE single point on a slab in our DFT code, with a search for lower electronic states (168 atoms): 236 s on 16 vCPUs (AMD EPYC).", "rev-vdW-DF2 single point on a slab in our DFT code, with a search for lower electronic states (168 atoms): 275 s on 16 vCPUs (Intel Xeon).", "r²SCAN+rVV10 single point on a slab in our DFT code, with a search for lower electronic states (202 atoms): 542 s on 32 vCPUs (AMD EPYC).", "optB88-vdW single point on a slab in our DFT code, with a search for lower electronic states (202 atoms): 164 s on 32 vCPUs (AMD EPYC).", "RPBE single point on a slab in our DFT code, with a search for lower electronic states (202 atoms): 198 s on 32 vCPUs (Intel Xeon).", "rev-vdW-DF2 force constants of an adsorbate by finite differences in our DFT code, 6 runs (202 atoms): 1,910 to 7,761 s each on 16 vCPUs (AMD EPYC, Intel Xeon)."]}